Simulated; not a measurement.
{"series": "Capture at the levels of O_N–Sn_Ga in wurtzite GaN", "what_changes": "the charge", "about": "These values are gathered from the members' own records, and the series may have further members that aren't given here. A pair of members is compared in the methods that have both. The methods disagree on it if two put it in opposite orders, each by more than any stated margin, and it's otherwise too close to tell if one is within that margin. Signs are counted likewise. A percentage is null where the mean size is within the margin. Agreement between methods doesn't show that they're right.", "quantities": [{"quantity": "the level above the valence band, in eV", "methods_and_checks": ["DFT, in supercells of 120 to 224 sites, with the screened hybrid HSE06, r²SCAN with 1/ε∞ of exact exchange (DD-r²SCAN), the middle-range hybrid HISS and plain r²SCAN. Each has its own band edges and its own curves, along the line between the two charges' minima. A small v is a vacancy. HSE06's levels passed their lab check, missing 55 measured ones, mostly in Si, Ge and GaN, by 0.13 eV on average (10% of the gap), while HISS's and r²SCAN's failed it. HSE06's differences within a host missed by 0.14 eV, nearly their own mean size, its only three in oxides were about 0.4 eV too shallow, and no gate oxide or silicon nitride was checked."], "members": [{"member": "(+2/+1)", "note": "+1 is never the stable charge. Its own record has further notes.", "HSE06": 2.54, "DD-r²SCAN": 2.77, "HISS": 3.05, "r²SCAN": 1.94}, {"member": "(+1/0)", "note": "+1 is never the stable charge. Its own record has further notes.", "HSE06": 2.37, "DD-r²SCAN": 2.62, "HISS": 2.78, "r²SCAN": 1.84}], "agreement": {"margin": 0.03, "all methods": {"on_each_member's_sign": {"disagree": 0}, "on_each_pair's_order": {"disagree": 0}}, "DD-r²SCAN against HSE06": {"on_each_member's_sign": {"disagree": 0}, "on_each_pair's_order": {"disagree": 0}, "mean_difference": 0.24, "mean_absolute_difference_as_percent_of_the_mean_size": 9.8, "mean_absolute_difference_in_changes_between_members_as_percent_of_their_mean_size": 11.8}, "HISS against HSE06": {"on_each_member's_sign": {"disagree": 0}, "on_each_pair's_order": {"disagree": 0}, "mean_difference": 0.46, "mean_absolute_difference_as_percent_of_the_mean_size": 18.7, "mean_absolute_difference_in_changes_between_members_as_percent_of_their_mean_size": 58.8}, "r²SCAN against HSE06": {"on_each_member's_sign": {"disagree": 0}, "on_each_pair's_order": {"disagree": 0}, "mean_difference": -0.565, "mean_absolute_difference_as_percent_of_the_mean_size": 23.0, "mean_absolute_difference_in_changes_between_members_as_percent_of_their_mean_size": 41.2}}}, {"quantity": "the mean of the two charges' relaxation energies, in eV", "methods_and_checks": ["DFT, in supercells of 120 to 224 sites, with the screened hybrid HSE06, r²SCAN with 1/ε∞ of exact exchange (DD-r²SCAN), the middle-range hybrid HISS and plain r²SCAN. Each has its own band edges and its own curves, along the line between the two charges' minima. A small v is a vacancy. These missed their lab check: 20 in HSE06, mostly in GaN, were too large by 0.17 eV on average (53% of their mean), as an offset and not a factor, though changes within a host were good to 28%."], "members": [{"member": "(+2/+1)", "note": "+1 is never the stable charge. Its own record has further notes. HSE06's, DD-r²SCAN's, HISS's and r²SCAN's rest on an extended curve.", "HSE06": 0.93, "DD-r²SCAN": 0.95, "HISS": 1.1, "r²SCAN": 0.81}, {"member": "(+1/0)", "note": "+1 is never the stable charge. Its own record has further notes.", "HSE06": 0.92, "DD-r²SCAN": 0.94, "HISS": 1.03, "r²SCAN": 0.82}], "agreement": {"margin": 0.03, "all methods": {"on_each_member's_sign": {"disagree": 0}, "on_each_pair's_order": {"agree": 0, "disagree": 0}}, "DD-r²SCAN against HSE06": {"on_each_member's_sign": {"disagree": 0}, "on_each_pair's_order": {"agree": 0, "disagree": 0}, "mean_difference": 0.02, "mean_absolute_difference_as_percent_of_the_mean_size": 2.2, "mean_absolute_difference_in_changes_between_members_as_percent_of_their_mean_size": null}, "HISS against HSE06": {"on_each_member's_sign": {"disagree": 0}, "on_each_pair's_order": {"agree": 0, "disagree": 0}, "mean_difference": 0.14, "mean_absolute_difference_as_percent_of_the_mean_size": 15.1, "mean_absolute_difference_in_changes_between_members_as_percent_of_their_mean_size": null}, "r²SCAN against HSE06": {"on_each_member's_sign": {"disagree": 0}, "on_each_pair's_order": {"agree": 0, "disagree": 0}, "mean_difference": -0.11, "mean_absolute_difference_as_percent_of_the_mean_size": 11.9, "mean_absolute_difference_in_changes_between_members_as_percent_of_their_mean_size": null}}}, {"quantity": "the classical barrier to capturing an electron, in eV, where the level is in the gap and the curves give one under 2.5", "methods_and_checks": ["DFT, in supercells of 120 to 224 sites, with the screened hybrid HSE06, r²SCAN with 1/ε∞ of exact exchange (DD-r²SCAN), the middle-range hybrid HISS and plain r²SCAN. Each has its own band edges and its own curves, along the line between the two charges' minima. A small v is a vacancy. These missed their lab check: half of 16 in HSE06 were 0.12 to 2.3 eV where the measured activation energy is under 0.09, so a high one doesn't show that the real capture is slow."], "members": [{"member": "(+2/+1)", "note": "+1 is never the stable charge. Its own record has further notes. HSE06's, DD-r²SCAN's, HISS's and r²SCAN's rest on an extended curve.", "HSE06": 0.01, "DD-r²SCAN": 0.01, "HISS": 0.0, "r²SCAN": 0.02}, {"member": "(+1/0)", "note": "+1 is never the stable charge. Its own record has further notes. DD-r²SCAN's and HISS's rest on an extended curve.", "HSE06": 0.0, "DD-r²SCAN": 0.01, "HISS": 0.02, "r²SCAN": 0.02}], "agreement": {"margin": 0.03, "all methods": {"on_each_member's_sign": {"agree": 0, "disagree": 0}, "on_each_pair's_order": {"agree": 0, "disagree": 0}}, "DD-r²SCAN against HSE06": {"on_each_member's_sign": {"agree": 0, "disagree": 0}, "on_each_pair's_order": {"agree": 0, "disagree": 0}, "mean_difference": 0.005, "mean_absolute_difference_as_percent_of_the_mean_size": null, "mean_absolute_difference_in_changes_between_members_as_percent_of_their_mean_size": null}, "HISS against HSE06": {"on_each_member's_sign": {"agree": 0, "disagree": 0}, "on_each_pair's_order": {"agree": 0, "disagree": 0}, "mean_difference": 0.005, "mean_absolute_difference_as_percent_of_the_mean_size": null, "mean_absolute_difference_in_changes_between_members_as_percent_of_their_mean_size": null}, "r²SCAN against HSE06": {"on_each_member's_sign": {"agree": 0, "disagree": 0}, "on_each_pair's_order": {"agree": 0, "disagree": 0}, "mean_difference": 0.015, "mean_absolute_difference_as_percent_of_the_mean_size": null, "mean_absolute_difference_in_changes_between_members_as_percent_of_their_mean_size": null}}}, {"quantity": "the classical barrier to capturing a hole, in eV, where the level is in the gap and the curves give one under 2.5", "methods_and_checks": ["DFT, in supercells of 120 to 224 sites, with the screened hybrid HSE06, r²SCAN with 1/ε∞ of exact exchange (DD-r²SCAN), the middle-range hybrid HISS and plain r²SCAN. Each has its own band edges and its own curves, along the line between the two charges' minima. A small v is a vacancy. These missed their lab check: half of 16 in HSE06 were 0.12 to 2.3 eV where the measured activation energy is under 0.09, so a high one doesn't show that the real capture is slow."], "members": [{"member": "(+2/+1)", "note": "+1 is never the stable charge. Its own record has further notes."}, {"member": "(+1/0)", "note": "+1 is never the stable charge. Its own record has further notes."}]}]}